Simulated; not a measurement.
{"formula": "In4GeS3", "space_group": "Pmmn", "property": "relaxed structure and formation energy", "method": {"name": "r²SCAN+rVV10", "program": "dft", "known_error": "On compounds with a large volume per atom in our tests, it missed measured formation enthalpies by 0.06 eV per atom and volumes by 1.7% on average. Its competing phases and elements may have used any of our builds. Put on one zero, their energies agreed within 0.13 meV per atom in nine of ten, but about one magnetic run in fifty ended in another state."}, "notes": ["The hull is built from a list of measured and predicted phases of these elements, in the same method. Most of those were relaxed by a learned potential and then loosely by DFT, which in a few left the potential's cell as it was.", "The states at the Fermi level are averaged over about 0.1 eV.", "A label such as In1 counts that element's sites, in the structure's order.", "The formation energy is relative to fcc In, diamond Ge and orthorhombic S₈.", "Our list of phases has no other structure of this formula, so none was compared."], "values": {"formation_energy_eV_per_atom": -0.412, "energy_above_hull_meV_per_atom": 125, "cohesive_energy_eV_per_atom": 3.4, "band_gap_eV": 0.0, "states_at_fermi_level_per_eV_per_atom": 0.2, "unenhanced_sommerfeld_coefficient_mJ_per_K2_per_mol_of_atoms": 0.46, "density_g_per_cm3": 5.13, "volume_Å3_per_atom": 25.41, "magnetic_order": "none", "dimensions_of_bonding": 3, "is_polar": false, "nearest_neighbours_Å": {"In–S": 2.59, "In–Ge": 2.66}, "neighbours": {"In1": "4 S (2 at 2.62 and 2 at 2.79 Å) and 1 Ge at 2.70 Å [InS₄, all to one side, with angles of 88, 110 and 173°]", "In2": "2 Ge at 2.78 Å and 3 S (2 at 2.89 and 1 at 2.90 Å) [InS₃, flat, with angles of 92 and 134°]", "In3": "4 S (1 at 2.59, 1 at 2.60 and 2 at 2.79 Å) and 1 Ge at 2.66 Å [InS₄, all to one side, with angles of 86, 88, 111 and 170°]", "Ge": "5 In (2 at 2.66, 1 at 2.70 and 2 at 2.78 Å) [distorted trigonal bipyramid]", "S1": "5 In (2 at 2.59, 2 at 2.79 and 1 at 2.90 Å)", "S2": "5 In at 2.60 to 2.89 Å"}, "shortest_distances_of_other_pairs_Å": {"In–In": 3.83}, "lowest_mixture_of_other_formulas": [{"formula": "In4GeS4", "space_group": "Pa-3", "share_of_atoms": 0.844, "formation_energy_eV_per_atom": -0.637, "structure_is_from": "the Materials Project"}, {"formula": "In", "share_of_atoms": 0.125}, {"formula": "Ge", "share_of_atoms": 0.031}], "energy_above_that_mixture_meV_per_atom": 125}, "structure": {"origin_choice": 2, "cell": {"a": 5.562, "b": 8.471, "c": 8.628}, "sites": [["In", "2a", 0.25, 0.25, 0.1874], ["In", "2b", 0.25, 0.75, 0.1285], ["In", "4e", 0.25, 0.0239, 0.6604], ["Ge", "2a", 0.25, 0.25, 0.8748], ["S", "2b", 0.25, 0.75, 0.7927], ["S", "4e", 0.25, -0.0035, 0.3605]], "relaxed_in": "r²SCAN+rVV10", "before_relaxation": {"source": "a calculated one from the Alexandria database", "space_group": "Pmmn", "origin_choice": 2, "cell": {"a": 5.636, "b": 9.128, "c": 8.456}, "sites": [["In", "2a", 0.25, 0.25, 0.1825], ["In", "2b", 0.25, 0.75, 0.1429], ["In", "4e", 0.25, 0.0136, 0.6649], ["Ge", "2a", 0.25, 0.25, 0.8587], ["S", "2b", 0.25, 0.75, 0.7933], ["S", "4e", 0.25, 0.0088, 0.3535]]}}, "notes_on_the_results": {"notes": ["DFT reaches this structure both by itself and after a learned potential has taken the relaxation's first steps. No distortion of lower symmetry was looked for, except any that an order of spins or orbitals brings, so the crystal may be unstable against one.", "Through their 4 S, In1 and In3 each share edges with 4 In, and corners with 8 In (In–S–In 85 to 173°). Through its 3 S, In2 shares corners with 12 In (In–S–In 85 to 139°). That count leaves out Ge.", "No moments survive from a start with parallel spins.", "Its electrons could fill whole bands, but these overlap the next by at least 1.81 eV."]}, "run_times": {"relaxation_and_ground_state": ["The learned potential PET-MAD, first guess at the structure, which DFT may not use (16 atoms): 9 s on 4 vCPUs (Intel Xeon).", "r²SCAN+rVV10 single point, 3 runs (16 atoms): from 14 s (90 k-points, light settings) to 23 s (24 k-points, spin-polarised) on 4 vCPUs (AMD EPYC), summing to 60 s.", "r²SCAN+rVV10 single point, 2 runs (16 atoms): 11 s (90 k-points, spin-polarised, light settings) and 13 s (224 k-points) on 16 vCPUs (AMD EPYC).", "r²SCAN+rVV10 relaxation, 4 runs (16 atoms): from 9 s (54 k-points, 4 steps) to 28 s (90 k-points, 10 steps) on 16 vCPUs (AMD EPYC), summing to 62 s.", "r²SCAN+rVV10 single point with band energies (16 atoms, 128 k-points, bands at 120 k-points): 20 s on 16 vCPUs (AMD EPYC).", "Together these used 33 vCPU-minutes."]}}